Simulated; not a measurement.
{"formula": "CrCl2", "space_group": "Pnnm", "property": "relaxed structure and ground state", "method": {"name": "r²SCAN0", "program": "dft", "in_general": "The crystal is relaxed with density functional theory in a plane-wave PAW code, using r²SCAN0, a hybrid of r²SCAN with a quarter of exact exchange, with spin. DFT starts from a learned potential's guess (PET-MAD or PET-OMat) where that lies near the starting structure, and from the starting structure too where the guess goes far. A few collinear magnetic orders are tried wherever a moment survives, and the relaxation keeps the starting symmetry unless such an order lowers it. All this is at 0 K, for perfectly ordered crystals, without zero-point energy, spin–orbit coupling, a Hubbard U or long-range dispersion forces. Here r²SCAN relaxes each crystal first and searches its magnetic orders. r²SCAN0 then relaxes it again on a coarser k-mesh, and its energy is corrected to the usual mesh by the change that r²SCAN shows between the two. In HSE06, where we tested it, that leaves an error of about 2 meV per atom in an insulator, and up to 20 in a metal. Where both functionals give a crystal no moments and a gap of over 0.15 eV, and r²SCAN shows that the coarser mesh displaces its structure, that is corrected in the same way."}, "values": {"volume_Å3_per_atom": 23.49, "density_g_per_cm3": 2.9, "formation_energy_eV_per_atom": -1.697, "band_gap_eV": 4.93, "least_direct_gap_eV": 4.93, "magnetic_order": "antiferromagnetic", "net_spin_moment_μB_per_formula_unit": 0.0, "largest_atomic_spin_moment_μB": 3.48}, "structure": {"cell": {"a": 6.052, "b": 6.68, "c": 3.486}, "sites": [["Cr", "2a", 0, 0, 0], ["Cl", "4g", 0.2779, 0.3603, 0]], "relaxed_in": "r²SCAN0", "starting_structure": "a measured one from the Crystallography Open Database", "before_relaxation": {"space_group": "Pnnm", "cell": {"a": 5.957, "b": 6.621, "c": 3.48}, "sites": [["Cr", "2a", 0, 0, 0], ["Cl", "4g", 0.27, 0.359, 0]]}}, "measured": ["Measured at an unlisted temperature: a = 5.957 Å, b = 6.621 Å and c = 3.480 Å (Tracy et al., Acta Crystallographica 14, 927, 1961; COD 2310476). The relaxed volume is 2.7% larger. In the measured cell, the relaxed fractional coordinates put every atom within 0.05 Å of its measured place."], "notes_on_the_results": {"notes": ["Relaxed CrCl₂: space group Pnnm, 6 atoms in the primitive cell, 23.49 Å³ per atom, 2.90 g/cm³", "Neighbours: Cr has 6 Cl (4 at 2.39 and 2 at 2.94 Å) [CrCl₆ octahedron, uneven bonds, angles 86 to 94°]. Cl has 3 Cr (2 at 2.39 and 1 at 2.94 Å, the nearest two 94° apart). The shortest Cr–Cr distance is 3.49 Å.", "Formation energy: −1.697 eV per atom, from antiferromagnetic bcc Cr (space group Im-3m) and Cl₂ molecules.", "Magnetism: antiferromagnetic, with no net moment. Spins are opposed in all of the Cr–Cr pairs at 3.49 Å and in half at 4.83 Å. The spins form (111) layers 1.4 Å apart, two up and two down. The moments within atomic spheres, whose radii are about 0.4 of each atom's shortest bond and so grow with it, are Cr ±3.48 μB. r²SCAN searched the magnetic orders from 13 collinear starts, and its best with opposed spins was then relaxed in r²SCAN0, as were parallel spins. In r²SCAN0 it lies 5.9 meV per Cr below them. In r²SCAN itself, the best order with opposed spins lies 8.9 meV per Cr below parallel spins.", "r²SCAN had relaxed the crystal to 23.19 Å³ per atom.", "Band gap (r²SCAN0): 4.93 eV, direct. That is in the zone of the magnetic cell, which is twice as large as the crystal's primitive cell and folds its bands. On this structure r²SCAN's gap is 1.49 eV, and its least direct gap is 1.52 eV."]}, "run_times": {"this_calculation": ["r²SCAN single point, 21 runs (spin-polarised): from 4 s (6 atoms, 60 k-points) to 13 s (24 atoms, 15 k-points, light settings) on 4 vCPUs (AMD EPYC), summing to 2.0 min.", "r²SCAN single point, 3 runs (spin-polarised): from 6 s (24 atoms, 20 k-points, light settings) to 15 s (12 atoms, 160 k-points) on 16 vCPUs, summing to 32 s.", "r²SCAN relaxation (6 atoms, 60 k-points, spin-polarised, 8 steps): 9 s on 4 vCPUs (AMD EPYC).", "r²SCAN relaxation, 6 runs (spin-polarised): from 6 s (6 atoms, 324 k-points, 2 steps) to 24 s (12 atoms, 162 k-points, 2 steps) on 16 vCPUs, summing to 83 s.", "r²SCAN0 single point, 2 runs (spin-polarised): 22 s (6 atoms, 54 k-points) and 31 s (12 atoms, 3×3×3 k-mesh) on 16 vCPUs (Intel Xeon).", "PBEsol+U single point, 4 runs (spin-polarised): from 3 s (6 atoms, 45 k-points) to 7 s (12 atoms, 3×3×3 k-mesh) on 4 vCPUs (AMD EPYC), summing to 19 s.", "PBEsol+U search for the lowest filling of the orbitals, 2 runs (spin-polarised, light settings): 2 s (6 atoms, 45 k-points) and 4 s (12 atoms, 3×3×3 k-mesh) on 4 vCPUs (AMD EPYC).", "r²SCAN0 single point, 2 runs (spin-polarised): 36 s (6 atoms, 54 k-points) and 2.0 min (12 atoms, 3×3×3 k-mesh) on 16 vCPUs (Intel Xeon).", "r²SCAN0 relaxation, 2 runs (spin-polarised): 48 s (6 atoms, 54 k-points, 5 steps) and 71 s (12 atoms, 3×3×3 k-mesh, 6 steps) on 16 vCPUs.", "r²SCAN single point with band energies, 2 runs (12 atoms, 160 k-points, spin-polarised): 14 s (bands at 35 k-points) and 22 s (bands at 52 k-points) on 16 vCPUs (Intel Xeon).", "r²SCAN0 single point with band energies (12 atoms, 3×3×3 k-mesh, bands at 2 k-points, spin-polarised): 51 s on 16 vCPUs (Intel Xeon).", "Together these used 2.5 vCPU-hours."]}}